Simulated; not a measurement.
{"formula": "SrCu2GeSe4", "space_group": "Ama2", "property": "point defect", "of": {"defect": "Tb on Sr's site"}, "method": {"name": "HSE06 supercell at one k-point, with the atoms held where r²SCAN left them after a search in PBEsol, and corrected for its size, with the 4f electrons of Tb held in the core, as many as Tb³⁺ has", "program": "VASP 6.6.1, with our DFT code for the band gap and the permittivities, and pydefect 0.10.1 for the correction", "known_error": "This sort of defect wasn't checked systematically, but donors' levels deeper than 0.1 eV were 0.3 eV from measured ones on average, and anion vacancies' 0.5 eV; any level at which the 4f shell of Tb gains or loses an electron is missing, and so is any charge that needs one."}, "notes": ["Charges from +1 to −1 were calculated, in a supercell of 48 atoms whose images lie 10.8 Å apart. There, at one mean-value k-point, away from Γ, VASP relaxed eleven defect structures with PBEsol, and then, with r²SCAN, the best at each charge that the defect held. A relaxation stops, often at its first step in the second functional, once it is predicted to gain under 4 meV more in the first or 8 meV in the second, and that gain is counted. One that runs out of steps may have up to 50 meV left. The size correction (after Kumagai and Oba) uses a static permittivity of 11.5 to 12.7 by axis.", "This Tb has its usual valence at a charge of +1, so at −1 the last electrons may be trapped on the host's atoms beside it. Only the nearest neighbours are listed, so longer bonds may be left out.", "The remaining notes are on the crystal's structure and ground state.", "r²SCAN puts Cu's and Ag's filled d levels too high, so such a compound's gap is typically 0.6 to 1.1 eV too narrow, and can close."], "structure": {"cell": {"a": 10.763, "b": 10.816, "c": 6.57}, "sites": [["Sr", "4a", 0, 0, 0], ["Cu", "8c", 0.1301, 0.2189, 0.4054], ["Ge", "4b", 0.25, 0.3536, 0.903], ["Se", "4b", 0.25, 0.0522, 0.2451], ["Se", "4b", 0.25, 0.3934, 0.2587], ["Se", "8c", 0.0765, 0.2471, 0.7589]], "relaxed_in": "r²SCAN", "starting_structure": "a calculated one from the Materials Project"}, "values": {"host_band_gap_eV": 1.7, "stable_charges": [1, -1], "further_charges_may_be_stable": true, "transition_levels": [{"charges": "+1/-1", "above_valence_band_eV": 1.57, "below_conduction_band_eV": 0.13}]}, "ground_state": {"method": "r²SCAN", "program": "our DFT code", "energy_above_hull_meV_per_atom": 12, "magnetic_order": "none"}, "notes_on_the_results": {"notes": ["VASP then ran HSE06 on two of the defect's structures and on the perfect cell, with the atoms held. Those are the states that were stable in r²SCAN or might become so, and the hybrid hasn't tested any other charge. The valence-band top is the perfect cell's highest level, moved by r²SCAN's step from its k-point to the true top, and the gap of 1.7 eV is HSE06's by our DFT code.", "As the Fermi level rises through the gap, the defect's charge goes from +1 to −1. (+1/−1) lies 1.57 eV above the valence-band top and 0.13 eV below the conduction-band bottom. It takes more than one electron at once, but there the charge 0 lies 0.08 eV higher by a hydrogen-like estimate, so near that a negative U isn't shown.", "Counting from the valence-band top, the study from r²SCAN's energies, in the same gap, has (+1/−1) at 1.48 eV.", "At a charge of +1, it has 8 Se at 3.01 to 3.33 Å and 4 Cu at 3.40 to 3.79 Å, where Sr had 8 Se at 3.19 to 3.33 Å and 4 Cu at 3.40 to 3.83 Å. At a charge of −1, it has 7 Se at 2.78 to 3.27 Å and 4 Cu at 3.30 to 3.82 Å, where Sr had 8 Se at 3.19 to 3.33 Å and 4 Cu at 3.40 to 3.83 Å (of which 1 Se is now 3.78 Å away), and lies 0.5 Å off the site, and one Ge atom has moved 0.8 Å away from the defect's site.", "The 4f electrons of Tb are held in the core, so any band edge, level or trapping that they would bring is left out. At a charge of −1 the extra electrons spread widely from each of the search's usual starting structures that settled in PBEsol, whose conduction band lies too low. So four distorted starting structures were relaxed again at a k-point where that band lies 0.31 eV higher. The lowest structure that kept those electrons localised was relaxed in r²SCAN at the usual k-point, and kept them there too."]}, "run_times": {"this_property": ["Our DFT code, r²SCAN single point (16 atoms, 32 k-points): 11 s on 4 vCPUs (Intel Xeon 6975P-C).", "Our DFT code, HSE06 single point with band energies (16 atoms, 63 k-points, bands at 3 k-points): 6.8 min on 16 vCPUs (Intel Xeon).", "Our DFT code, r²SCAN single point with band energies (16 atoms, 63 k-points, bands at 4 k-points): 29 s on 4 vCPUs (Intel Xeon).", "Our DFT code, r²SCAN DFPT Γ-point phonons, permittivity and Born charges with their ground state (16 atoms, 75 k-points, 320-point k-mesh for the density and further k-points of its own for the field's response): 8.2 min on 16 vCPUs (AMD EPYC).", "pydefect, finite-size charge corrections, 13 runs: 2 to 5 s each on 4 vCPUs, summing to 31 s.", "Its runs, timed or not, include those on the perfect crystal, and the semilocal search for the defect's structures."]}}